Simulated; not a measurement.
{"formula": "AgIn2S4", "space_group": "Fd-3m", "property": "electric field gradients and quadrupole couplings", "method": {"name": "r²SCAN", "program": "dft", "known_error": "In our tests on 74 crystals, 83 quadrupole couplings of various elements lay typically 10% from the measured ones, and within 25% four times in five, though small ones can be far off."}, "notes": ["The gradients are for atoms at rest. Vzz is the tensor's principal value of largest size. A coupling is the size of eQVzz/h, for the isotope's tabulated quadrupole moment Q (Stone, IAEA, INDC(NDS)-0833, 2021).", "Spin–orbit coupling is left out, which can move the gradients at and beside In. In our tests it moved some heavy elements' by next to nothing, and Bi's in Bi₂Se₃ by over half."], "caution": "Some of these results are doubtful; see the notes after them.", "structure": {"origin_choice": 2, "cell": {"a": 10.816}, "sites": [["Ag", "8a", 0.125, 0.125, 0.125], ["In", "16d", 0.5, 0.5, 0.5], ["S", "32e", 0.2576, 0.2576, 0.2576]], "relaxed_in": "r²SCAN", "starting_structure": "a calculated one from the Alexandria database"}, "values": {"sites": {"Ag": {"Vzz_1e21_V_per_m2": 0.0}, "In": {"Vzz_1e21_V_per_m2": -1.83, "asymmetry": 0.0, "Vzz_axis": "along ⟨111⟩", "isotope": "115In", "quadrupole_coupling_size_MHz": 34.2, "highest_NQR_line_MHz": 5.7}, "S": {"Vzz_1e21_V_per_m2": 1.55, "asymmetry": 0.0, "isotope": "33S", "quadrupole_coupling_size_MHz": 2.6, "highest_NQR_line_MHz": 1.3}}}, "ground_state": {"method": "r²SCAN", "program": "dft", "energy_above_hull_meV_per_atom": 96, "magnetic_order": "none"}, "notes_on_the_results": {"notes": ["Among the atoms of In, Vzz lies along 4 different directions.", "By Löwdin's projections, In's p orbital along the axis of Vzz holds 0.52 electrons, and the two across it 0.52 each on average. These counts move charge from anions to cations, so they compare only between sites with like neighbours, and to about 0.03 electron. In our tests an imbalance of under 0.2 electron followed the gradient poorly.", "At S, a coarser mesh of k-points may change the gradient by up to a quarter, or by 0.04 × 10²¹ V/m² where it is small."]}, "run_times": {"this_property": ["r²SCAN single point with electric field gradients, 2 runs (14 atoms): 10 s (7×7×7 k-mesh) and 16 s (9×9×9 k-mesh) on 4 vCPUs (AMD EPYC).", "r²SCAN single point (14 atoms, 7×7×7 k-mesh): 27 s on 4 vCPUs (AMD EPYC).", "Together these used 3.5 vCPU-minutes."]}}